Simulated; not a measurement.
{"formula": "La3AuSnS7", "space_group": "P6_3", "property": "Seebeck coefficient against doping and temperature", "of": {"carriers": "holes"}, "method": {"name": "Boltzmann equation at a constant relaxation time, on HSE06's bands with spin–orbit coupling, as our own script fitted them to its levels and r²SCAN's", "program": "The DFT code and BoltzTraP2 26.3.1", "known_error": "In our only tests with gaps over 1 eV in r²SCAN, on three oxides and TiCoSb, whose gaps reach 2.2 eV, it fell short of all 14 measured coefficients, typically by a third."}, "notes": ["BoltzTraP2 interpolated the bands from 110 k-points that symmetry leaves distinct, and misses further points near the edges by about 6 meV.", "Each mass is that of one parabolic band with as many holes and the same conductivity or Seebeck coefficient.", "The values without an axis are for grains of all orientations side by side.", "While one sign of carrier conducts, the coefficient depends on how the relaxation time changes with energy, and not on its length. The second set of values has scattering in proportion to the density of states, which in doped crystals missed measurements by more, nearly always falling short, and sometimes had the wrong sign.", "The highest power factor is sought among the dopings of 10¹⁷ to 10²¹ per cm³ that give the coefficient the carriers' own sign, and leave the Fermi level within 0.5 eV of the gap.", "Doping only moves the Fermi level in the static crystal's bands, which is crude at 10²¹ per cm³. Phonon drag and polarons are left out, and whether the crystal can be so doped or so heated isn't calculated.", "The remaining notes are on the crystal's structure and ground state.", "The gap in r²SCAN is typically 20 to 30% too narrow, by our tests."], "values": {"net_doping_per_cm3": [1e+18, 1e+19, 1e+20, 1e+21], "seebeck_coefficient_microvolt_per_K": {"300 K": [526, 330, 158, 45], "600 K": [640, 442, 251, 91], "900 K": [704, 506, 310, 132]}, "seebeck_coefficient_with_scattering_by_density_of_states_microvolt_per_K": {"300 K": [449, 253, 79, -30], "600 K": [555, 357, 166, 9], "900 K": [624, 426, 230, 55]}, "seebeck_coefficient_by_axis_microvolt_per_K": {"a": {"300 K": [526, 330, 158, 34], "600 K": [632, 435, 242, 71], "900 K": [686, 488, 291, 103]}, "c": {"300 K": [524, 329, 158, 112], "600 K": [685, 488, 303, 170], "900 K": [782, 585, 391, 219]}}, "conductivity_over_relaxation_time_1e18_per_ohm_m_s": {"300 K": [0.025, 0.24, 2.2, 11], "600 K": [0.015, 0.15, 1.4, 8.3], "900 K": [0.0094, 0.094, 0.9, 6.4]}, "conductivity_over_relaxation_time_by_axis_1e18_per_ohm_m_s": {"a": {"300 K": [0.032, 0.32, 2.9, 14], "600 K": [0.019, 0.19, 1.8, 10], "900 K": [0.011, 0.11, 1.1, 7.2]}, "c": {"300 K": [0.009, 0.089, 0.78, 4.7], "600 K": [0.0062, 0.062, 0.59, 4.9], "900 K": [0.0053, 0.053, 0.52, 4.8]}}, "fermi_level_below_the_valence_band_top_eV": {"300 K": [-0.09, -0.03, 0.04, 0.17], "600 K": [-0.26, -0.14, -0.02, 0.14], "900 K": [-0.47, -0.29, -0.11, 0.1]}, "conductivity_mass_in_electron_masses": {"300 K": [1.1, 1.2, 1.3, 2.6], "600 K": [1.9, 1.9, 2.0, 3.4], "900 K": [3.0, 3.0, 3.1, 4.4]}, "seebeck_mass_in_electron_masses": {"300 K": [1.3, 1.3, 1.4, 1.5], "600 K": [1.6, 1.6, 1.6, 1.6], "900 K": [1.7, 1.7, 1.7, 1.7]}, "highest_power_factor_over_relaxation_time_1e10_W_per_m_K2_s": {"300 K": 5.5, "600 K": 10, "900 K": 13}, "doping_at_that_power_factor_per_cm3": {"300 K": 2e+20, "600 K": 3e+20, "900 K": 5e+20}, "seebeck_coefficient_at_that_power_factor_microvolt_per_K": {"300 K": 133, "600 K": 173, "900 K": 185}, "gap_of_these_bands_eV": 2.74}, "structure": {"cell": {"a": 10.453, "c": 6.091}, "sites": [["La", "6c", 0.1312, 0.3579, 0], ["Au", "2a", 0, 0, 0.0366], ["Sn", "2b", "1/3", "2/3", 0.4216], ["S", "2b", "1/3", "2/3", 0.8089], ["S", "6c", 0.0947, 0.5776, 0.2548], ["S", "6c", 0.0996, 0.2656, 0.523]], "relaxed_in": "r²SCAN", "starting_structure": "a guess, made by putting other elements into another crystal's structure, and relaxing or resizing it with learned potentials"}, "ground_state": {"method": "r²SCAN", "program": "dft", "energy_above_hull_meV_per_atom": 0, "magnetic_order": "none"}, "notes_on_the_results": {"notes": ["The bands are r²SCAN's, corrected by a fit to HSE06's own levels at 46 k-points. Near the edges the fit misses a point that is left out of it by about 10 meV, on average.", "The bands have a gap of 2.74 eV, against a gap of 2.19 eV in r²SCAN with spin–orbit coupling. HSE06 places f bands only roughly, so these results would be unreliable if the narrow f bands of La lay near a band edge, which this calculation doesn't tell.", "Within 0.3 eV of their top, the valence bands have maxima at a point near k = (0, 0, 0.32) (2 valleys, in one spin–orbit branch), at a point near k = (0, 0, 0.22) (2 valleys, in one spin–orbit branch, 0.07 eV lower) and at Γ (one valley, 0.16 eV lower). Here k is in the reciprocal axes of the conventional cell. Near the valence band's top the fit misses one of HSE06's own levels by 59 meV, so a valley there may be only the fit's, and the holes' masses and coefficients may be well off. Valleys with a barrier of under 15 meV between them count as one. Where the coupling parts the spins, a valley that is named for a point may lie beside it."]}, "run_times": {"this_property": ["r²SCAN+SOC single point with band energies, 6 runs (24 atoms, 36 k-points): from 53 s (bands at 4 k-points) to 3.4 min (bands at 43 k-points) on 16 vCPUs (Intel Xeon), summing to 12 min.", "Gaussian-process model of a hybrid's correction to the bands, 4 runs: 1 to 3 s each on 4 vCPUs (AMD EPYC), summing to 7 s.", "HSE06+SOC single point with band energies, 7 runs (24 atoms, 12 k-points, bands at 6 k-points, light settings): 5.4 to 15 min each on 32 vCPUs, summing to 76 min.", "BoltzTraP2, band interpolation and Boltzmann transport (24 atoms, 48 bands, 110 irreducible k-points): 7 s on 4 vCPUs (AMD EPYC).", "BoltzTraP2, band interpolation and search for valleys (24 atoms, 48 bands, 110 irreducible k-points): 3 s on 4 vCPUs (AMD EPYC).", "Together these used 44 vCPU-hours."]}}